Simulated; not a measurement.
{"formula": "CaRh2GaGe", "space_group": "P4/nmm", "property": "orbital make-up of the electronic states", "method": {"name": "r²SCAN, with Löwdin's projections of the states", "program": "our DFT code", "known_error": "In our tests on 61 crystals, our DFT code and VASP agreed within 0.05 eV on a centre and 1 point on a share nine times in ten, but another choice of orbitals often changes a share by 10 to 60% of itself, and typically moves a centre by 0.1 eV, or by 0.3 for an early metal's d and 0.7 for a metal's p."}, "notes": ["Our DFT code projects the states on free atoms' orbitals, made orthogonal by Löwdin's method, and our own script averages over energy, so counts and shares are approximate.", "A shell's centre is the mean energy of the middle 80% of its filled states, over all its element's atoms, and its marks are the means around their 10% and 90% points. Its count includes its share of the bonds, so a formally empty shell has one too.", "Energies are from the Fermi level, and states are counted down to −12 eV, or −17 for Ga 4s, Ga 4p, Ge 4s and Ge 4p. A shell may have gaps between its marks, so its centre is a mean and needn't be a level. Weight in a distant band can pull a mark far out, and the centre too.", "Densities of states are of both spins, and are converged to about 5%, except beside narrow peaks and in dips. Those at the Fermi level are averaged over about 0.1 eV, so beside a steep edge they take in its tail.", "The rest of the states lies in shells that aren't named, such as most elements' outer s, or in no orbital, as between the atoms. Most metals' empty p shells aren't projected on, so their neighbours' counts and shares take in part of that weight.", "The empty d shell of Ca is projected on for the shares, and not for the counts.", "The d shell of Ca is wide enough to take in part of the neighbours' states, so its weight at the Fermi level can be too high."], "structure": {"origin_choice": 2, "cell": {"a": 4.175, "c": 10.201}, "sites": [["Ca", "2c", 0.25, 0.25, 0.2484], ["Rh", "2a", 0.75, 0.25, 0], ["Rh", "2c", 0.25, 0.25, 0.6352], ["Ga", "2b", 0.75, 0.25, 0.5], ["Ge", "2c", 0.25, 0.25, 0.8739]], "relaxed_in": "r²SCAN", "starting_structure": "a calculated one from the Open Quantum Materials Database"}, "values": {"filled_shells": {"Rh 4d": {"electrons_per_atom": 8.5, "centre_eV": -2.76, "lower_mark_eV": -4.7, "upper_mark_eV": -1.4}, "Ga 4s": {"electrons_per_atom": 1.2, "centre_eV": -6.88, "lower_mark_eV": -9.0, "upper_mark_eV": -2.6}, "Ga 4p": {"electrons_per_atom": 2.1, "centre_eV": -3.42, "lower_mark_eV": -7.3, "upper_mark_eV": -0.6}, "Ge 4s": {"electrons_per_atom": 1.4, "centre_eV": -9.46, "lower_mark_eV": -10.3, "upper_mark_eV": -5.3}, "Ge 4p": {"electrons_per_atom": 2.9, "centre_eV": -3.7, "lower_mark_eV": -5.2, "upper_mark_eV": -1.0}}, "states_at_the_fermi_level_per_eV_per_atom": 0.39, "mean_states_per_eV_per_atom_in_ranges_from_the_fermi_level": {"−1.5 to 0 eV": 0.42, "−0.3 to 0 eV": 0.35, "0 to 0.3 eV": 0.44, "0 to 1.5 eV": 0.5}, "shares_at_the_fermi_level_percent": {"Rh 4d": 37, "Ga 4p": 21, "Ca 3d": 15, "Ge 4p": 13, "Ga 4s": 3, "Ge 4s": 2, "the rest": 8}, "states_at_the_fermi_level_per_eV_per_atom_of_its_element": {"Ca 3d": 0.29, "Rh 4d": 0.36, "Ga 4s": 0.061, "Ga 4p": 0.41, "Ge 4s": 0.048, "Ge 4p": 0.26}}, "ground_state": {"method": "r²SCAN", "program": "our DFT code", "energy_above_hull_meV_per_atom": 0, "magnetic_order": "none"}, "notes_on_the_results": {"notes": ["Within 1.5 eV of the Fermi level the density of states, per eV and atom and averaged over about 0.1 eV, is highest (0.80) at the lower end of that range. Within 1.5 eV of the Fermi level it is lowest (0.32) at −0.60 eV."]}, "run_times": {"this_property": ["Our DFT code, r²SCAN single point with density of states, 2 runs (10 atoms, 324 k-points, 1,792-point k-mesh for the density of states): 18 to 34 s each on 16 vCPUs.", "Of these, the runs added for the analysis of the shells (methods run: r²SCAN) used 9.1 vCPU-minutes.", "Of these, the runs added for the analysis of the Fermi level (methods run: r²SCAN) used 4.8 vCPU-minutes.", "A calculation may also rest on runs that weren't added for it."]}}